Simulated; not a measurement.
{"formula": "Sr3TaAs4", "space_group": "Pnma", "property": "relaxed structure and formation energy", "method": {"name": "r²SCAN+rVV10", "program": "dft"}, "notes": ["A learned potential took the relaxation's first steps, and DFT finished it. No distortion of lower symmetry was looked for, except any that an order of spins or orbitals brings, so the crystal may be unstable against one.", "The values with spin–orbit coupling rest on a further run, with no atom moved. All the others leave it out.", "The hull is built from a list of measured and predicted phases of these elements, in the same method. Most of those were relaxed by a learned potential and then loosely by DFT, which in a few left the potential's cell as it was.", "In our tests the cohesive energies of 22 transition metals missed by 0.4 eV per atom on average, and a compound carries its elements' errors in proportion.", "A label such as Sr1 counts that element's sites, in the structure's order.", "Our list of phases has no other structure of this formula, so none was compared."], "caution": "Some of these results are doubtful; see the notes after them.", "values": {"formation_energy_eV_per_atom": -1.071, "energy_above_hull_meV_per_atom": 67, "cohesive_energy_eV_per_atom": 4.37, "band_gap_eV": 0.0, "states_at_fermi_level_per_eV_per_atom": 0.1, "unenhanced_sommerfeld_coefficient_mJ_per_K2_per_mol_of_atoms": 0.24, "density_g_per_cm3": 5.52, "volume_Å3_per_atom": 27.95, "magnetic_order": "none", "formation_energy_with_spin_orbit_eV_per_atom": -1.072, "band_gap_with_spin_orbit_eV": 0.0, "states_at_fermi_level_with_spin_orbit_per_eV_per_atom": 0.1, "dimensions_of_bonding": 3, "is_polar": false, "nearest_neighbours_Å": {"Ta–As": 2.4, "Sr–As": 3.04}, "neighbours": {"Sr1": "7 As at 3.04 to 3.36 Å", "Sr2": "7 As at 3.10 to 3.54 Å [1 more As at 4.19 Å]", "Ta": "4 As (1 at 2.40, 1 at 2.45 and 2 at 2.48 Å) [TaAs₄ tetrahedron, angles 104 to 126°]", "As1": "1 Ta at 2.40 Å and 5 Sr (1 at 3.04, 2 at 3.10 and 2 at 3.11 Å)", "As2": "1 Ta at 2.45 Å and 6 Sr at 3.14 to 3.54 Å", "As3": "1 Ta at 2.48 Å, 1 As at 2.72 Å (Ta–As–As 131°) and 5 Sr at 3.22 to 3.40 Å"}, "shortest_distances_of_other_pairs_Å": {"Sr–Ta": 3.65, "Sr–Sr": 3.9}, "lowest_mixture_of_other_formulas": [{"formula": "SrAs", "space_group": "P-62m", "share_of_atoms": 0.75, "formation_energy_eV_per_atom": -1.297, "structure_is_from": "the Materials Project"}, {"formula": "TaAs", "space_group": "I4_1md", "share_of_atoms": 0.25, "formation_energy_eV_per_atom": -0.661, "structure_is_from": "the Materials Project"}], "energy_above_that_mixture_meV_per_atom": 67}, "structure": {"cell": {"a": 8.817, "b": 10.563, "c": 9.604}, "sites": [["Sr", "4c", 0.1351, 0.25, 0.0802], ["Sr", "8d", 0.0576, 0.5501, 0.3058], ["Ta", "4c", 0.236, 0.25, 0.522], ["As", "4c", 0.1864, 0.25, 0.7676], ["As", "4c", 0.4907, 0.25, 0.0985], ["As", "8d", 0.1444, 0.5407, 0.9791]], "relaxed_in": "r²SCAN+rVV10", "before_relaxation": {"source": "a calculated one from the Alexandria database", "space_group": "Pnma", "cell": {"a": 8.903, "b": 10.645, "c": 9.688}, "sites": [["Sr", "4c", 0.1334, 0.25, 0.0799], ["Sr", "8d", 0.0582, 0.5509, 0.3059], ["Ta", "4c", 0.2355, 0.25, 0.5221], ["As", "4c", 0.1859, 0.25, 0.7683], ["As", "4c", 0.4897, 0.25, 0.0976], ["As", "8d", 0.1446, 0.5399, 0.9805]]}}, "notes_on_the_results": {"notes": ["The states at the Fermi level are averaged over about 0.1 eV. Its bands overlap so little that this average may be what gives it most of them, so they and the Sommerfeld coefficient are only rough.", "Through its 7 As, Sr1 shares faces with 6 Sr, edges with 2 Sr and 1 Ta, and corners with 8 Sr and 5 Ta. Through its 7 As, Sr2 shares faces with 4 Sr, edges with 4 Sr and 3 Ta, and corners with 10 Sr and 1 Ta. Through its 4 As, Ta shares edges with 7 Sr, and corners with 7 Sr.", "The formation energy is relative to fcc Sr (ferromagnetic in r²SCAN+rVV10, unlike the real metal; the moments lower that metal by about 8 meV per Sr atom), bcc Ta and grey As.", "No moments survive from a start with parallel spins.", "It has no gap, as the valence and conduction bands overlap, by at least 0.15 eV.", "With spin–orbit coupling it has no gap, as the valence and conduction bands overlap by at least 0.13 eV. Without it there is none, as they overlap by at least 0.15 eV. The two overlaps come from different k-points, so a change in them needn't all be the coupling's.", "Its bands, in r²SCAN+rVV10, touch or overlap only slightly, and that functional can close a real gap."], "on_the_method": {"known_error": "On compounds with a large volume per atom in our tests, it missed measured formation enthalpies by 0.06 eV per atom and volumes by 1.7% on average. Its competing phases and elements may have used any of our builds. Put on one zero, their energies agreed within 0.13 meV per atom in nine of ten, but about one magnetic run in fifty ended in another state."}}, "run_times": {"relaxation_and_ground_state": ["The learned potential PET-MAD, first guess at the structure, which DFT may not use (32 atoms): 13 s on 4 vCPUs (AMD EPYC).", "r²SCAN+rVV10 single point, 4 runs (32 atoms): from 21 s (54 k-points, light settings) to 46 s (120 k-points) on 16 vCPUs (Intel Xeon), summing to 2.4 min.", "r²SCAN+rVV10 relaxation, 2 runs (32 atoms): 35 s (24 k-points, 6 steps) and 48 s (54 k-points, 5 steps) on 16 vCPUs (Intel Xeon).", "r²SCAN+rVV10 single point with band energies, 3 runs (32 atoms, 54 k-points): from 43 s (bands at 26 k-points) to 2.1 min (bands at 84 k-points) on 16 vCPUs (Intel Xeon), summing to 3.8 min.", "r²SCAN+rVV10 single point with density of states (32 atoms, 36 k-points, 288-point k-mesh for the density of states): 56 s on 16 vCPUs (Intel Xeon).", "r²SCAN+rVV10+SOC single point with density of states (32 atoms, 36 k-points, 288-point k-mesh for the density of states): 4.2 min on 16 vCPUs (Intel Xeon).", "r²SCAN+rVV10+SOC single point with band energies (32 atoms, 36 k-points, bands at 12 k-points): 64 s on 16 vCPUs (AMD EPYC).", "Together these used 3.7 vCPU-hours."]}}